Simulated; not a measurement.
{"formula": "BaLaAuSeS2", "space_group": "Cmcm", "property": "Mössbauer parameters", "of": {"nucleus": "197Au"}, "method": {"name": "r²SCAN+rVV10", "program": "dft", "known_error": "Those of linear gold(I) were 11 to 38% too small, and those of square-planar gold(III) up to 1.9 mm/s off, most of all where the measured one is near zero."}, "notes": ["Spin–orbit coupling is left out, which can move the gradients at and beside Au. In our tests it moved some heavy elements' by next to nothing, and Bi's in Bi₂Se₃ by over half.", "Where the asymmetry is near 1, the signs and Vzz's axis say little.", "The remaining notes are on the crystal's structure and ground state.", "The gap in r²SCAN+rVV10 is typically 20 to 30% too narrow, by our tests."], "structure": {"cell": {"a": 4.231, "b": 13.939, "c": 10.941}, "sites": [["Ba", "4c", 0, 0.2414, 0.25], ["La", "4a", 0, 0, 0], ["Au", "4c", 0, 0.5334, 0.25], ["Se", "4c", 0, 0.9139, 0.25], ["S", "8f", 0, 0.3636, 0.5637]], "relaxed_in": "r²SCAN+rVV10", "starting_structure": "a calculated one from the Open Quantum Materials Database"}, "values": {"sites": {"Au": {"isomer_shift_mm_per_s": null, "quadrupole_splitting_mm_per_s": -1.56, "Vzz_1e21_V_per_m2": -13.0, "asymmetry": 0.91, "Vzz_axis": "along c"}}}, "ground_state": {"method": "r²SCAN+rVV10", "program": "dft", "energy_above_hull_meV_per_atom": 44, "magnetic_order": "none"}, "notes_on_the_results": {"notes": ["The parameters are for atoms at rest. Velocities are for the γ ray of 77.3 keV. The splitting has the sign of eQVzz, for the ground level's tabulated quadrupole moment Q of +547 mb (Stone, IAEA, INDC(NDS)-0833, 2021).", "At Au the isomer shift comes out as −0.99 mm/s.", "By Löwdin's projections in the DFT code, Au's d orbitals hold 9.69 electrons, and dxy + dx²−y² − (dxz + dyz)/2 − dz² is +0.03, with z along the axis of Vzz. These counts move charge from anions to cations, so they compare only between sites with like neighbours, and to about 0.03 electron. A positive imbalance makes Vzz more positive, but uneven p orbitals, which aren't counted, often outweigh it.", "The isomer shift is against a source in Pt, from the density at the nucleus by a straight line that is fitted to the measured shifts of 12 sites. It misses those by nearly a fifth of their range, so the shift isn't given as a value."]}, "run_times": {"this_property": ["r²SCAN+rVV10 single point with electric field gradients (12 atoms, 144 k-points): 48 s on 4 vCPUs (Intel Xeon).", "r²SCAN+rVV10 single point (12 atoms, 144 k-points): 36 s on 4 vCPUs (AMD EPYC).", "Together these used 5.6 vCPU-minutes."]}}